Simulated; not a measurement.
{"series": "Capture at the levels of Al_Si–Ga_Si in α-quartz SiO₂", "what_changes": "the charge", "about": "These values are gathered from the members' own records, and the series may have further members that aren't given here. A pair of members is compared in the methods that have both. The methods disagree on it if two put it in opposite orders, each by more than any stated margin, and it's otherwise too close to tell if one is within that margin. Signs are counted likewise. A percentage is null where the mean size is within the margin. Agreement between methods doesn't show that they're right.", "quantities": [{"quantity": "the level above the valence band, in eV", "methods_and_checks": ["DFT, in supercells of 120 to 224 sites, with the screened hybrid HSE06, r²SCAN with 1/ε∞ of exact exchange (DD-r²SCAN), the middle-range hybrid HISS and plain r²SCAN. Each has its own band edges and its own curves, along the line between the two charges' minima. A small v is a vacancy. HSE06's levels passed their lab check, missing 55 measured ones, mostly in Si, Ge and GaN, by 0.13 eV on average (10% of the gap), while HISS's and r²SCAN's failed it. HSE06's differences within a host missed by 0.14 eV, nearly their own mean size, its only three in oxides were about 0.4 eV too shallow, and no gate oxide or silicon nitride was checked."], "members": [{"member": "(+1/0)", "note": "Its own record has further notes. It's outside the gap in r²SCAN. The search for starts, in HSE06 or r²SCAN, met a state well under its own lowest Al_Si–Ga_Si(+1), at this charge or another, in which the host had rearranged further or another defect had formed. That state wasn't taken as a start.", "DD-r²SCAN": 2.06, "HISS": 0.93}, {"member": "(0/-1)", "note": "Its own record has further notes.", "HSE06": 1.21, "DD-r²SCAN": 2.41, "HISS": 1.69, "r²SCAN": 0.19}, {"member": "(-1/-2)", "note": "Its own record has further notes.", "HSE06": 3.38, "DD-r²SCAN": 5.31, "HISS": 4.12, "r²SCAN": 2.52}]}, {"quantity": "the mean of the two charges' relaxation energies, in eV", "methods_and_checks": ["DFT, in supercells of 120 to 224 sites, with the screened hybrid HSE06, r²SCAN with 1/ε∞ of exact exchange (DD-r²SCAN), the middle-range hybrid HISS and plain r²SCAN. Each has its own band edges and its own curves, along the line between the two charges' minima. A small v is a vacancy. These missed their lab check: 20 in HSE06, mostly in GaN, were too large by 0.17 eV on average (53% of their mean), as an offset and not a factor, though changes within a host were good to 28%."], "members": [{"member": "(+1/0)", "note": "Its own record has further notes. HSE06's, HISS's and r²SCAN's rest on an extended curve.", "HSE06": 1.33, "HISS": 1.64, "r²SCAN": 0.52}, {"member": "(0/-1)", "note": "Its own record has further notes.", "HSE06": 3.65, "DD-r²SCAN": 4.63, "HISS": 4.43, "r²SCAN": 2.74}, {"member": "(-1/-2)", "note": "Its own record has further notes.", "HSE06": 1.35, "DD-r²SCAN": 1.53, "HISS": 1.51, "r²SCAN": 1.09}]}, {"quantity": "the classical barrier to capturing an electron, in eV, where the level is in the gap and the curves give one under 2.5", "methods_and_checks": ["DFT, in supercells of 120 to 224 sites, with the screened hybrid HSE06, r²SCAN with 1/ε∞ of exact exchange (DD-r²SCAN), the middle-range hybrid HISS and plain r²SCAN. Each has its own band edges and its own curves, along the line between the two charges' minima. A small v is a vacancy. These missed their lab check: half of 16 in HSE06 were 0.12 to 2.3 eV where the measured activation energy is under 0.09, so a high one doesn't show that the real capture is slow."], "members": [{"member": "(+1/0)", "note": "Its own record has further notes. HSE06's is over 2.5."}, {"member": "(0/-1)", "note": "Its own record has further notes. HSE06's, DD-r²SCAN's, HISS's and r²SCAN's rest on an extended curve.", "HSE06": 0.09, "HISS": 0.09}, {"member": "(-1/-2)", "note": "Its own record has further notes."}]}, {"quantity": "the classical barrier to capturing a hole, in eV, where the level is in the gap and the curves give one under 2.5", "methods_and_checks": ["DFT, in supercells of 120 to 224 sites, with the screened hybrid HSE06, r²SCAN with 1/ε∞ of exact exchange (DD-r²SCAN), the middle-range hybrid HISS and plain r²SCAN. Each has its own band edges and its own curves, along the line between the two charges' minima. A small v is a vacancy. These missed their lab check: half of 16 in HSE06 were 0.12 to 2.3 eV where the measured activation energy is under 0.09, so a high one doesn't show that the real capture is slow."], "members": [{"member": "(+1/0)", "note": "Its own record has further notes. HSE06's, DD-r²SCAN's and HISS's rest on an extended curve.", "DD-r²SCAN": 0.05, "HISS": 0.06}, {"member": "(0/-1)", "note": "Its own record has further notes."}, {"member": "(-1/-2)", "note": "Its own record has further notes. HSE06's is not found, as the level stops moving. HISS's rests on an extended curve."}]}]}